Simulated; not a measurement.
{"formula": "La3Rh", "space_group": "Cmcm", "property": "Bader charges", "method": {"name": "r²SCAN, with Bader's analysis of the density", "program": "our DFT code", "known_error": "In our tests on over 100 crystals, our DFT code's and VASP's mean charges of an element differed by 0.01 e in the median, and by about 0.3 e at most, in perchlorates, where our DFT code's match a calculation with all the electrons."}, "notes": ["Sites are numbered by element in the order of the structure's list, and are given only where an element's atoms differ by 0.05 e or more.", "A Bader charge is not an oxidation state: in a salt it's usually smaller, and in an alloy it also counts how the atoms share the space.", "Our own script averages the atoms' charges, and gives any maximum of the density on a bond between two like atoms of a non-metal or metalloid to those atoms."], "caution": "Some of these results are doubtful; see the notes after them.", "values": {"mean_charges_e": null}, "structure": {"cell": {"a": 3.922, "b": 12.452, "c": 10.395}, "sites": [["La", "4c", 0, 0.0916, 0.25], ["La", "8f", 0, 0.3568, 0.07], ["Rh", "4c", 0, 0.7672, 0.25]], "relaxed_in": "r²SCAN", "starting_structure": "a calculated one from the Alexandria database"}, "ground_state": {"method": "r²SCAN", "program": "our DFT code", "energy_above_hull_meV_per_atom": 38, "magnetic_order": "ferromagnetic"}, "notes_on_the_results": {"notes": ["A run for this analysis departs from the ground state's: a moment differs by 0.23 μB. So one of the two isn't converged, or they are in different states. For that reason its figures, which follow, don't count as the crystal's values.", "Bader charges, in e, as each element's mean: La +0.62 and Rh −1.87.", "Where an element's atoms differ, their charges by site are: La1 +0.66 and La2 +0.61.", "The atoms' regions have mean volumes, in Å³, of: La 32.3 and Rh 30.1.", "The remaining notes are on the crystal's structure and ground state.", "Another structure of this formula, one built by analogy with a form of La₃Ir, in space group Pnma, lies 36 meV per atom below the crystal.", "DFT often gives a metal weak moments that the real one lacks, so this one's may not be real."]}, "run_times": {"this_property": ["Our DFT code, r²SCAN single point with Bader charges, 2 runs (8 atoms, 432 k-points, spin-polarised): 45 to 46 s each on 16 vCPUs (AMD EPYC)."]}}